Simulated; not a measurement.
{"formula": "Y6AuZn2", "space_group": "Immm", "property": "electric field gradients and quadrupole couplings", "method": {"name": "r²SCAN", "program": "dft", "known_error": "These runs use's own PAW data, which differ from the ground state's."}, "notes": ["The gradients are for atoms at rest. Vzz is the tensor's principal value of largest size. A coupling is the size of eQVzz/h, for the isotope's tabulated quadrupole moment Q (Stone, IAEA, INDC(NDS)-0833, 2021). A site's number counts its element's sites in the structure's order.", "Spin–orbit coupling is left out, which can move the gradients at and beside Au. In our tests it moved some heavy elements' by next to nothing, and Bi's in Bi₂Se₃ by over half."], "caution": "Some of these results are doubtful; see the notes after them.", "structure": {"cell": {"a": 9.724, "b": 9.869, "c": 9.877}, "sites": [["Y", "8l", 0, 0.3253, 0.2868], ["Y", "8m", 0.176, 0, 0.2663], ["Y", "8n", 0.1931, 0.2503, 0], ["Au", "2a", 0, 0, 0], ["Au", "2d", 0.5, 0, 0.5], ["Zn", "4e", 0.3643, 0, 0], ["Zn", "4h", 0, 0.1249, 0.5]], "relaxed_in": "r²SCAN", "starting_structure": "a calculated one from the Alexandria database"}, "values": {"sites": {"Y1": {"Vzz_1e21_V_per_m2": -3.05, "asymmetry": 0.29}, "Y2": {"Vzz_1e21_V_per_m2": -6.75, "asymmetry": 0.27}, "Y3": {"Vzz_1e21_V_per_m2": -6.46, "asymmetry": 0.93}, "Au1": {"Vzz_1e21_V_per_m2": 13.4, "asymmetry": 0.26, "Vzz_axis": "along a", "isotope": "197Au", "quadrupole_coupling_size_MHz": 177, "highest_NQR_line_MHz": 89.7}, "Au2": {"Vzz_1e21_V_per_m2": 8.0, "asymmetry": 0.49, "Vzz_axis": "along a", "isotope": "197Au", "quadrupole_coupling_size_MHz": 106, "highest_NQR_line_MHz": 55.0}, "Zn1": {"Vzz_1e21_V_per_m2": -6.8, "asymmetry": 0.34, "isotope": "67Zn", "quadrupole_coupling_size_MHz": 20.1, "highest_NQR_line_MHz": 5.89}, "Zn2": {"Vzz_1e21_V_per_m2": 5.67, "asymmetry": 0.55, "isotope": "67Zn", "quadrupole_coupling_size_MHz": 16.7, "highest_NQR_line_MHz": 4.76}}}, "ground_state": {"method": "r²SCAN", "program": "dft", "energy_above_hull_meV_per_atom": 69, "magnetic_order": "none"}, "notes_on_the_results": {"notes": ["By Löwdin's projections in the DFT code, Au1's d orbitals hold 9.57 electrons, and dxy + dx²−y² − (dxz + dyz)/2 − dz² is −0.02, with z along the axis of Vzz; Au2's d orbitals hold 9.54 electrons, and dxy + dx²−y² − (dxz + dyz)/2 − dz² is −0.01, with z along the axis of Vzz. These counts move charge from anions to cations, so they compare only between sites with like neighbours, and to about 0.03 electron. A positive imbalance makes Vzz more positive, but uneven p orbitals, which aren't counted, often outweigh it.", "The gradient at Au1 and Au2 is less sure than the known error says. Those of linear gold(I) were 11 to 38% too small, and those of square-planar gold(III) up to 1.9 mm/s off, most of all where the measured one is near zero.", "At Y1, Y2, Y3, Zn1 and Zn2, a coarser mesh of k-points may change the gradient by up to a quarter, or by 0.04 × 10²¹ V/m² where it is small.", "Where the asymmetry is near 1, Vzz's sign and axis say little."]}, "run_times": {"this_property": ["r²SCAN single point with electric field gradients (18 atoms, 500 k-points): 4.9 min on 4 vCPUs (Intel Xeon).", "r²SCAN single point with electric field gradients on a coarser k-mesh as a check (18 atoms, 192 k-points): 52 s on 4 vCPUs (Intel Xeon).", "r²SCAN single point (18 atoms, 192 k-points): 29 s on 16 vCPUs (Intel Xeon).", "Together these used 31 vCPU-minutes."]}}